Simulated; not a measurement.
{"material": "amorphous Sb₅₆Ge₈S₃₆", "nominal_atomic_percent": {"Ge": 8.0, "S": 36.0, "Sb": 56.0}, "how_its_cells_were_made": "A learned potential (a NEP) cooled 6 melts of about 100 atoms (starting temperature 1200 K) at 0.7 K/ps, under 0.3 GPa, and another, PET-MAD, annealed them. VASP, in r²SCAN+rVV10 without spin, then relaxed each glass's atoms and volume at 0 K. The melts were cooled under a load, which was chosen to bring six trial glasses near their measured densities. So fast a quench leaves more disorder than a real glass has, and the composition may really crystallise or unmix.", "cells": 6, "density": {"method": "The volume that VASP's r²SCAN+rVV10 gave after the learned potential's quench.", "known_error": "It was about 4% under the measured density in 32 chalcogenide glasses and films.", "g_per_cm3": 4.91}, "thermal_conductivity": {"method": "Calculated by the harmonic theory of Allen and Feldman, in r²SCAN+rVV10 without spin, by our plane-wave PAW DFT code. That relaxed each cell's atoms again at its volume, to 0.003 eV/Å, and found its force constants by perturbation theory, at 300 eV and Γ. They were interpolated to 4×4×4 wavevectors, with the long-ranged forces of the Born charges. Those forces are left out in cells 4, 5 and 6, where the filled and empty levels at that k-point, which may be a defect's, lie within 0.5 eV, and the levels there are smeared by 0.05 eV. A mode's diffusivity sums its couplings to the others by the heat flux, and we gave that sum's delta function a Gaussian's standard deviation of 0.42 to 0.44 meV, which is four spacings of the lower half of the modes. The modes have Bose–Einstein statistics, and the structure is frozen at every temperature. Anharmonicity, the long free paths of sound waves, any electrons' heat and a film's interfaces are left out.", "known_error": "It usually reads low, and it failed its check on changes. For about 35 chalcogenide glasses and films at room temperature, it gave a median of about 0.75 of the measured value, and 0.6 to 1.15 for eight in ten. Most bulk selenides read about 0.7, as did Ge₂Sb₂Te₅, the best-measured film, while one laboratory's films and two Te-rich glasses mostly read high. It followed the changes among bulk Ge–Ga–Se glasses, but among like tellurides it did worse than assuming none. Other temperatures are unchecked, and many such glasses soften or crystallise below 600 K.", "numerical_tests": "In tests on about ten chalcogenide cells, another k-point moved the value at 300 K by up to 4%, and the recommended 500 eV by about 1% at most. Leaving out the Born charges' forces lowered it by 2 to 6%. VASP's force constants, with our own sum, gave 7% more in one cell. Twice the atoms moved GeSe₂'s by −1 ± 3%.", "at_300_k_w_per_m_k": 0.164, "its_standard_error_over_the_cells": 0.004, "by_cell_at_300_k_w_per_m_k": {"1": 0.153, "2": 0.158, "3": 0.159, "4": 0.161, "5": 0.17, "6": 0.18}, "thermal_diffusivity_at_300_k_mm2_per_s": 0.121, "by_temperature_w_per_m_k": {"100 K": 0.146, "150 K": 0.156, "200 K": 0.16, "250 K": 0.162, "300 K": 0.164, "400 K": 0.165, "500 K": 0.166, "600 K": 0.166}, "notes_on_the_results": {"cautions": ["Cell 6: It had an imaginary mode of 5.7 cm⁻¹ at Γ, and was pushed along that and relaxed again."]}}, "minimum_thermal_conductivity": {"method": "Cahill and Pohl's formula, for comparison, with the speeds of sound from Voigt's averages of VASP's r²SCAN+rVV10 elastic constants. For those a learned potential proposed how the ions follow a strain.", "known_error": "It reads high. For about 35 chalcogenides, the value at 300 K was a median 1.3 times the measured one, and 1.1 to 2.1 for eight in ten. Such cells' Young's moduli average about 14% under the measured ones, so the speeds are probably a little low.", "longitudinal_and_transverse_speeds_km_per_s": [2.67, 1.51], "at_300_k_w_per_m_k": 0.33, "at_high_temperature_w_per_m_k": 0.34}, "thermodynamics": {"method": "Our harmonic sums over the same r²SCAN+rVV10 modes of our DFT code, at constant volume.", "known_error": "They weren't checked against measurements. They leave out anharmonicity, expansion, the glass transition and the configurational entropy.", "heat_capacity_j_per_g_k": {"100 K": 0.201, "150 K": 0.239, "200 K": 0.258, "250 K": 0.269, "300 K": 0.275, "400 K": 0.282, "500 K": 0.285, "600 K": 0.287}, "vibrational_entropy_at_300_k_j_per_k_and_mole_of_atoms": 40.5, "zero_point_energy_mev_per_atom": 27.7}, "vibrations": {"method": "Our sums over the same harmonic r²SCAN+rVV10 modes and Allen–Feldman diffusivities of our DFT code, with the cells pooled. A participation ratio is 1 where all atoms share a mode's energy equally.", "known_error": "They weren't checked against measurements. In four cells of various glasses, VASP's wavenumbers agreed within about 5 cm⁻¹ (root mean square). So small a cell describes the lowest band poorly, and overstates a localised mode's participation ratio.", "columns": ["per cent of the modes", "their mean diffusivity in mm²/s", "per cent of the conductivity at 300 K", "their mean participation ratio at Γ", "per cent of the infrared intensity at Γ, by the Born charges of cells 1, 2 and 3"], "by_wavenumber_per_cm": {"0 to 50": [15.3, 0.32, 42.9, 0.41, 2.4], "50 to 100": [24.0, 0.17, 35.2, 0.41, 6.2], "100 to 150": [20.0, 0.069, 11.8, 0.26, 11.6], "150 to 200": [15.6, 0.037, 4.8, 0.19, 12.1], "200 to 250": [4.2, 0.019, 0.6, 0.05, 13.4], "250 to 300": [8.6, 0.044, 2.9, 0.09, 31.3], "300 to 350": [8.4, 0.027, 1.6, 0.08, 15.7], "350 to 400": [3.4, 0.007, 0.2, 0.04, 6.4], "400 to 450": [0.5, 0.006, 0.0, 0.03, 0.9]}}, "dielectric_response": {"method": "Perturbation theory in r²SCAN+rVV10 by our DFT code, on one shifted k-point, with the ions' part from the harmonic modes at Γ. One soft mode can dominate that part in a cell, so these are medians over cells 1, 2 and 3.", "known_error": "These weren't checked against measurements, and defect levels in a quenched cell's gap can inflate them. In 99 chalcogenide cells the electronic constant was a median 6% above that of a method in VASP, and the static one 9%. In cells 1, 2 and 3, the program warned that the k-points may be too few for this response.", "electronic_dielectric_constant": 16.6, "static_dielectric_constant": 26.7, "mean_born_charges_e": {"Ge": 2.22, "S": -2.36, "Sb": 1.21}}, "run_times": ["r²SCAN+rVV10 relaxation, perturbation theory with a field and Allen–Feldman sums in our DFT code, 3 runs (100 atoms): 770 to 937 s each on 16 vCPUs (AMD EPYC).", "r²SCAN+rVV10 relaxation, perturbation theory and Allen–Feldman sums in our DFT code, 3 runs (100 atoms): 537 to 1,566 s each on 16 vCPUs (AMD EPYC)."]}